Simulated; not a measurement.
{"title": "A matched pair for the selective deposition of Ru: Ru(tmm)(CO)₃, with BuSH as the inhibitor, on Ru(0001) and on ZrO₂", "precursor": "Ru(tmm)(CO)₃ [tricarbonyl(trimethylenemethane)ruthenium]", "inhibitor": "BuSH [butanethiol]", "co-reactant": "H₂ [hydrogen]", "series": ["Selective deposition: Ru(tmm)(CO)₃ [tricarbonyl(trimethylenemethane)ruthenium], after each inhibitor, on two surfaces. The first is bare Ru(0001), and the second is hydroxylated monoclinic ZrO₂(-111), with 4.5 bridging OH per nm²", "Selective deposition: Ru(tmm)(CO)₃ [tricarbonyl(trimethylenemethane)ruthenium], after BuSH [butanethiol], on two surfaces. The first is bare Ru(0001), and the second is each member in turn"], "method": "Plane-wave PAW DFT, on periodic slabs. Learned potentials quenched any glass and proposed the poses and paths, and r²SCAN+rVV10 refined the lowest, so it gives the structures, bond lengths and charges. The other functionals' energies are single points on those structures, with hybrids only where the slab has a gap. A lower pose or path may exist, and only a few sorts of first reaction were searched. On a layer those were up to three sorts at what is left of the surface, and one attack on the inhibitor.", "known_errors": "Such calculations failed our test of whether they predict a measured selectivity. A kinetic rule, which we fixed beforehand, turned their energies into a call of growth on one surface, on the other, or with no selectivity. It was right for 22 of 50 published cases (44%), where always saying “no selectivity” is right for 25. Of the 25 selective cases it got 6 and had 3 backwards, and it called 9 of the other 25 selective. Where all the functionals agreed it was right for 19 of 38. On 24 further cases it got 11, as does that same guess. This tests the slabs, the energies and that rule together, and says nothing of any one energy's accuracy. The simpler comparisons of rates that are given here weren't tested themselves, and neither they nor the methods' agreement should be read as a forecast of whether or where a film grows. Each surface is one small, ideal patch, which is taken to stay as it is. A rate is that of the most reactive site that was found, however scarce, so a face with few such sites can seem as reactive as one with many. Steps, grain boundaries, dirt, later reactions, the precursor's decomposition in the gas and the growth of nuclei are left out, so a ratio of first steps' rates isn't a film's selectivity. This method's transition states missed our check against measurements: r²SCAN+rVV10 put 18 of 19, mostly of small molecules on silicon and metals, lower against the gas than experiments do, and was off by 0.38 eV on average (76% of their mean size, or 3.7 decades in a rate at 250 °C), and rev-vdW-DF2 by 0.30 eV (59%). A second check judged r²SCAN+rVV10's mean errors by pass marks that we fixed beforehand. Its measurements are mostly of small molecules, and its desorptions mostly of weakly bound ones, near 200 K. The 55 free-energy barriers to desorption from metals were 22% off, mostly too high, which passes, but is no better than guessing one value for all (rev-vdW-DF2 was 30% off, mostly too low, and misses). Without Au and Ag r²SCAN+rVV10's error is 32%, which would miss. The 31 on bare oxides and graphite were 18% off, which passes (rev-vdW-DF2 was 29% off, and misses). The 20 prefactors of desorption were 1.5 decades off, mostly too high, which only just passes, but is no better than guessing one value for all. The 16 free-energy barriers to a first reaction on metals were 26% off, mostly too low, which misses (rev-vdW-DF2 was 26% off, mostly too low, and misses). The 14 free-energy barriers to a layer's decomposition on metals were 51% off, mostly too high, which misses, and is no better than guessing one value for all (rev-vdW-DF2 was 50% off, and misses). The worst was four times too high, in a perfect layer that left its fragments no free site, and 3 more layers gave no value. The 10 chances that a precursor reacts at a collision were 4.2 decades off, too high in 8, which misses, and is no better than guessing one value for all (rev-vdW-DF2 was 4.0 decades off, too high in 8, and misses). About half of those references are our estimates from the dose that saturates a face, whereas the calculation is for its best site. The 12 chances that H₂ or CH₄ reacts at a collision with a metal were 1.6 decades off, too high in 12, which passes (rev-vdW-DF2 was 1.0 decades off, too high in 10, and passes). The 43 full layers' densities were 27% off, which misses. On metals the outcome was right for 42 of 43 molecules that react on heating, and 18 of 27 that leave whole, which misses. Another 5 of its slowest cases hadn't ended. No rate was checked for a precursor of Mo, Ru or Hf, on a native oxide, or for any precursor on a layer.", "definitions": "Energies are electronic ones, in eV, with no zero-point term. A binding energy, a top and a reaction energy count from the surface and the molecule apart, and are negative where they lie lower. A reaction's top is its highest saddle, or what stands in for one, and its products may lie higher still. Its barrier is that top above the whole molecule's bound state, as it's given. No barrier was searched between that state and the gas or a path's start, so the desorption barrier is taken as the binding's size. A reaction's values are those of the site where its path was followed, and its product may lie lower at another. A table of the fastest reaction's rates takes each method's own fastest at each temperature. But on a layer each reaction's way in from the gas was followed too, and gives the top where it's the harder step. A layer's loss counts from the intact layer, with any co-reactant apart. It's that of one of the better-held molecules, so a weaker one may go sooner, and the last ones later. A method that has no value for it is given r²SCAN+rVV10's in the fates. Those and the uptakes are a freshly dosed layer's, before any co-reactant. A star marks what is bound to the surface, and ·H a molecule or ligand that has taken up a hydrogen.", "rates": {"about": "Rates are by transition-state theory, from each named method's energies on r²SCAN+rVV10's structures, with a value for each temperature. The spread is the range of the methods' logarithms. rev-vdW-DF2 and optB88-vdW are close kin, so their agreement shows little. Gases are ideal, with their translation, rigid rotation, symmetry number and spin. Calculated vibrations are r²SCAN+rVV10's harmonic ones, of the whole molecule and of the surface's light atoms that it engages. A small imaginary one counts as real, and any under 50 cm⁻¹ is raised to that. Estimated vibrations come from a rule of ours, which turns a gas's rigid motions into soft vibrations and is fitted to calculated ones, so their prefactors are only typical ones. On 919 calculated states, most of them outside that fit, it misses the free energy's thermal part by 12% on average (about 13-fold in a rate at 280 °C), and by far more with bulky ligands, so it's shifted to match a like calculated state where there is one. For a bulky precursor that is bonded or reacting on an insulator's layer, that shift instead comes from fits of ours to how tightly its structure is held, made on about 4,000 calculated states. With each face left out in turn, they miss those states' thermal part by 5% on average (about threefold in a rate at 250 °C). They're less sure in the most crowded states, and at a top that is no saddle. On a conductor's layer the same fits are used, and are less sure, since they were made on insulators. They're corrected there by half of their mean miss on the clean face, for that precursor or else for others. Every site is taken to cover 0.2 nm², to match the calculated one, to ignore its neighbours and to trap each molecule that strikes it while it's empty. Desorption follows from that by detailed balance. “At once” marks a constant over kT/h, about 10¹³ s⁻¹, where this theory fails and no spread is given. A reaction's rate is how fast an unreacted site is converted for good, if that were its only reaction. A product can fall back until its by-product leaves, or until a further step uses it up, which is assumed to take a second. Only the time that a site spends unreacted is counted, so a rate can exceed that step's. A reaction with no barrier, whose product lies below the bound molecule, is taken straight from the gas, with no wait as that molecule, so its rate is an upper limit. A layer's group that leaves as a molecule counts as lost only once it's in the gas. An H atom that splits off an arriving molecule on a metal is assumed not to return. The rate includes the wait for a molecule, so it can't exceed the collisions, and methods that all reach that limit may still differ on the barrier. Tunnelling, other conformers and a weakly bound molecule's free gliding are left out, so the spread isn't the whole error. These are single steps on an ideal face, and not rates of growth.", "celsius": [150, 250, 350], "pressures_Pa": {"precursor": 10, "inhibitor": 100, "co-reactant": 100}}, "surfaces": {"Ru(0001)": {"is": "bare Ru(0001)", "work_function_eV": {"r²SCAN+rVV10": 5.15}}, "ZrO₂": {"is": "hydroxylated monoclinic ZrO₂(-111), with 4.5 bridging OH per nm²", "note": "Every OH bridges two Zr, whereas half of those on the like face of HfO₂ are terminal, so the two differ in their sites as well as their cation.", "slab's_band_edges_from_the_vacuum_eV": {"r²SCAN+rVV10": {"highest_filled": -6.52, "lowest_empty": -2.09}, "HSE06-D3(BJ)": {"highest_filled": -7.22, "lowest_empty": -1.67}}}}, "precursor_on_the_clean_surfaces": {"Ru(0001)": {"doubts": ["Some of these results are doubtful; see the notes after them."], "whole_molecule": {"held_by": "10 bonds between its C and the face's Ru, 3 bonds between its Ru and the face's Ru and 1 bond between its O and the face's Ru", "shortest_distances_Å": {"its C to the face's Ru": 2.0, "its Ru to the face's Ru": 2.66, "its O to the face's Ru": 2.19}, "its_most_stretched_bond": "Ru–C, by 61%", "bader_charge_of_the_bound_molecule_e": -1.39, "binding_energy_eV": {"r²SCAN+rVV10": -4.17, "rev-vdW-DF2": -3.54, "optB88-vdW": -3.2, "spread": "0.97 eV (23%)"}, "vibrations": "calculated", "desorption": {"log10_prefactor_per_second_at_250_C": 18.9, "log10_rate_constant_per_second": {"r²SCAN+rVV10": [-32.3, -22.5, -15.8], "rev-vdW-DF2": [-24.7, -16.3, -10.7], "optB88-vdW": [-20.7, -13.1, -8.0], "spread": [11.6, 9.4, 7.8]}}}, "fastest_reaction_by_r²SCAN+rVV10_at_250_C": {"equation": "Ru(tmm)(CO)₃ → C₇H₅O₃Ru* + H*, by C–H scission", "doubts": ["Its top is the highest structure on the lowest way through all that DFT's search calculated, and may be no true saddle.", "Some of these results are doubtful; see the notes after them."], "sort": "scission of one of its C–H bonds", "lengths_at_its_top_Å": {"C–H, parting": 1.57}, "bader_charge_of_the_gas's_atoms_at_its_end_e": -1.74, "reaction_energy_eV": {"r²SCAN+rVV10": -4.55, "rev-vdW-DF2": -3.88, "optB88-vdW": -3.49, "spread": "1.06 eV (23%)"}, "vibrations": "calculated", "log10_prefactor_per_second_at_250_C": 13.1, "notes_on_the_results": {"doubts": ["An approximate top stands in for its transition state, so its rate is rough."]}}, "other_reactions": [{"equation": "Ru(tmm)(CO)₃ → Ru(tmm)(CO)₂* + CO*", "doubts": ["Some of these results are doubtful; see the notes after them."], "r²SCAN+rVV10": {"reaction_energy_eV": -4.26}, "notes_on_the_results": {"doubts": ["At 250 °C its product mostly falls back.", "Its top has no imaginary vibration among the atoms that were moved, so it's very flat, or needs more of the face to move.", "Its reaction energy is that of a lower form of the product, to which no way was calculated."]}}], "notes_on_the_results": {"doubts": ["The bound molecule has a bond far longer than in the gas (Ru–C, by 61%), so it's only loosely called whole. Its binding, and the barriers that count from it, are those of a molecule that has already opened or partly come apart."]}}, "ZrO₂": {"whole_molecule": {"held_by": "1 bond between its O and the face's Zr", "shortest_distances_Å": {"its O to the face's Zr": 2.66}, "bader_charge_of_the_bound_molecule_e": -0.01, "binding_energy_eV": {"r²SCAN+rVV10": -0.78, "rev-vdW-DF2": -0.59, "optB88-vdW": -0.81, "HSE06-D3(BJ)": -0.89, "ωB97M-V": -0.82, "spread": "0.30 eV (38%)"}, "vibrations": "calculated", "desorption": {"log10_prefactor_per_second_at_250_C": 17.4, "log10_rate_constant_per_second": {"r²SCAN+rVV10": [9.4, 11.0, 12.0], "rev-vdW-DF2": [11.8, 12.9, "at once"], "optB88-vdW": [9.1, 10.7, 11.8], "HSE06-D3(BJ)": [8.2, 10.0, 11.2], "ωB97M-V": [8.9, 10.6, 11.7], "spread": [3.6, 2.9, null]}}}, "fastest_reaction_by_r²SCAN+rVV10_at_250_C": {"equation": "O–H* + Ru(tmm)(CO)₃ → O–Ru(CO)₃(tmm·H)*", "doubts": ["Some of these results are doubtful; see the notes after them."], "sort": "addition of the face's O–H to its tmm ligand and its Ru", "lengths_at_its_top_Å": {"O–H, parting": 0.97, "H–C, forming": 2.13, "Ru–O, forming": 2.7}, "bader_charge_of_the_gas's_atoms_at_its_end_e": 0.59, "reaction_energy_eV": {"r²SCAN+rVV10": -0.71, "rev-vdW-DF2": -0.53, "optB88-vdW": -0.81, "HSE06-D3(BJ)": -0.79, "ωB97M-V": -0.65, "spread": "0.28 eV (39%)"}, "vibrations": "calculated", "log10_prefactor_per_second_at_250_C": 13.1, "notes_on_the_results": {"doubts": ["By r²SCAN+rVV10 at 250 °C its product mostly falls back, so its rate rests on the assumed further step, and would be higher if that is quicker.", "A path with a saddle 0.37 eV lower was passed over, for its poorer product or its other stages.", "Its reaction energy is that of a lower form of the product, to which no way was calculated."]}}, "other_reactions": [{"equation": "Ru(tmm)(CO)₃ → RuC₇H₆O₃*, with new covalent bonds", "doubts": ["Some of these results are doubtful; see the notes after them."], "r²SCAN+rVV10": {"reaction_energy_eV": -0.58}, "notes_on_the_results": {"doubts": ["At 250 °C its product mostly falls back.", "Its reaction energy is that of a lower form of the product, to which no way was calculated."]}}, {"equation": "Ru(tmm)(CO)₃ → Ru(tmm)(CO)₂* + CO", "r²SCAN+rVV10": {"reaction_energy_with_the_by_product_in_the_gas_eV": 0.45}}]}}, "inhibitor_on_the_clean_surfaces": {"Ru(0001)": {"whole_molecule": {"held_by": "2 bonds between its S and the face's Ru", "shortest_distances_Å": {"its S to the face's Ru": 2.3}, "bader_charge_of_the_bound_molecule_e": -0.01, "binding_energy_eV": {"r²SCAN+rVV10": -2.08, "rev-vdW-DF2": -1.77, "optB88-vdW": -1.71, "spread": "0.37 eV (18%)"}, "vibrations": "calculated", "desorption": {"log10_prefactor_per_second_at_250_C": 18.3, "log10_rate_constant_per_second": {"r²SCAN+rVV10": [-5.8, -1.2, 1.9], "rev-vdW-DF2": [-2.1, 1.8, 4.5], "optB88-vdW": [-1.4, 2.4, 4.9], "spread": [3.6, 3.0]}}}, "fastest_reaction_by_r²SCAN+rVV10_at_250_C": {"equation": "BuSH → SBu* + H*, by S–H scission", "sort": "scission of its S–H bond", "lengths_at_its_top_Å": {"S–H, parting": 1.4}, "bader_charge_of_the_gas's_atoms_at_its_end_e": -0.54, "reaction_energy_eV": {"r²SCAN+rVV10": -3.55, "rev-vdW-DF2": -3.14, "optB88-vdW": -3.02, "spread": "0.53 eV (15%)"}, "vibrations": "calculated", "log10_prefactor_per_second_at_250_C": 12.3}, "other_reactions": [{"equation": "BuSH → C₄H₉S* + H*, by C–H scission", "doubts": ["Some of these results are doubtful; see the notes after them."], "r²SCAN+rVV10": {"reaction_energy_eV": -2.51}, "notes_on_the_results": {"doubts": ["Its reaction energy is that of a lower form of the product, to which no way was calculated."]}}]}, "ZrO₂": {"doubts": ["Some of these results are doubtful; see the notes after them."], "whole_molecule": {"held_by": "1 bond between its S and the face's Zr and 1 hydrogen bond between its H and the face's O", "shortest_distances_Å": {"its S to the face's Zr": 2.84, "its H to the face's O": 1.76}, "its_most_stretched_bond": "S–H, by 3%", "bader_charge_of_the_bound_molecule_e": 0.04, "binding_energy_eV": {"r²SCAN+rVV10": -1.14, "rev-vdW-DF2": -1.01, "optB88-vdW": -1.18, "HSE06-D3(BJ)": -1.36, "ωB97M-V": -1.11, "spread": "0.35 eV (31%)"}, "vibrations": "calculated", "desorption": {"log10_prefactor_per_second_at_250_C": 17.8, "log10_rate_constant_per_second": {"r²SCAN+rVV10": [5.2, 7.6, 9.2], "rev-vdW-DF2": [6.8, 8.9, 10.3], "optB88-vdW": [4.8, 7.3, 9.0], "HSE06-D3(BJ)": [2.6, 5.5, 7.5], "ωB97M-V": [5.6, 8.0, 9.6], "spread": [4.2, 3.4, 2.8]}}}, "fastest_reaction_by_r²SCAN+rVV10_at_250_C": {"equation": "OH* + BuSH → SBu* + H₂O", "sort": "condensation of its S–H with the face's O–H group", "reaction_energy_with_the_by_product_in_the_gas_eV": {"r²SCAN+rVV10": -0.15, "rev-vdW-DF2": -0.1, "optB88-vdW": -0.18, "HSE06-D3(BJ)": -0.51, "ωB97M-V": -0.18, "spread": "0.41 eV (273%)"}, "the_same_with_the_product_settled_to_a_lower_form_which_the_rates_do_not_use_eV": {"r²SCAN+rVV10": -0.37, "rev-vdW-DF2": -0.31, "optB88-vdW": -0.4, "HSE06-D3(BJ)": -0.7, "ωB97M-V": -0.41, "spread": "0.39 eV (105%)"}, "desorption_barrier_of_the_by_product_eV": {"r²SCAN+rVV10": 1.13, "rev-vdW-DF2": 1.0, "optB88-vdW": 1.06, "HSE06-D3(BJ)": 1.04, "ωB97M-V": 1.07, "spread": "0.13 eV (12%)"}, "vibrations": "calculated", "notes_on_the_results": {"doubts": ["No barrier was found on the path to its product."]}}, "other_reactions": [{"equation": "BuSH → SBu* + H*, by S–H scission", "doubts": ["Some of these results are doubtful; see the notes after them."], "r²SCAN+rVV10": {"reaction_energy_eV": -1.33}, "notes_on_the_results": {"doubts": ["At 250 °C its product mostly falls back.", "Its reaction energy is that of a lower form of the product, to which no way was calculated."]}}], "notes_on_the_results": {"doubts": ["The face has rearranged under the bound molecule, in that 1 of its Zr–O bonds parted. The binding includes that, and no barrier to it was searched for."]}}}, "inhibitor_layers": {"Ru(0001)": {"form": "a layer of C₄H₉S from BuSH, held by S–Ru bonds (BuSH → C₄H₉S* + ½ H₂)", "molecules_in_the_cell": 9, "molecules_per_nm2": 5.7, "height_Å": 7.7, "bonds_to_the_face": {"S–Ru": {"for_each_molecule": 2.8, "mean_Å": 2.37}}, "share_of_the_face_hidden_from_above": 0.99, "widest_opening_from_above_Å": 0.2, "widest_opening_with_one_missing_Å": 2.3, "energy_of_adding_the_first_eV": {"r²SCAN+rVV10": -2.93, "rev-vdW-DF2": -2.64, "optB88-vdW": -2.6, "spread": "0.33 eV (11%)"}, "loss_by_heat": {"equation": "C₄H₉S* → C₄H₉* + S*", "doubts": ["Some of these results are doubtful; see the notes after them."], "reaction_energy_eV": {"r²SCAN+rVV10": 0.16, "rev-vdW-DF2": 0.11, "optB88-vdW": 0.09, "spread": "0.07 eV (44%)"}, "vibrations": "calculated and estimated", "log10_rate_of_crossing_its_top_per_molecule_per_second": {"r²SCAN+rVV10": [4.7, 6.3, 7.4], "rev-vdW-DF2": [5.4, 6.8, 7.8], "optB88-vdW": [5.0, 6.5, 7.6], "spread": [0.7, 0.5, 0.4]}, "notes_on_the_results": {"doubts": ["By r²SCAN+rVV10 at 250 °C its product mostly falls back, so its rate of crossing is an upper limit on its decomposing by this path.", "In C₄H₉S* → C₄H₉* + S* nothing was followed to the gas. Its products were reached by no joined path, and may still lie far above their lowest places. So the molecule may decompose nearly as fast as it crosses that top.", "Its reaction energy is that of a lower form of the product, to which no way was calculated.", "The layer is crowded, in that its weakest molecule gains 1.0 eV less than a lone one in r²SCAN+rVV10. Any one molecule's loss can relieve that, so a fast loss may only thin the layer.", "Some states of C₄H₉S* → C₄H₈ + SH* were found at another of the layer's molecules than its first path, so the atoms that are listed for those may be a bystander's."]}}, "loss_by_H₂": {"equation": "C₄H₉S* + H₂ → BuSH + H*", "doubts": ["Some of these results are doubtful; see the notes after them."], "note": "In r²SCAN+rVV10 its top is crossed far faster than this, and the rate is set by the escape of what leaves.", "reaction_energy_with_the_by_product_adsorbed_eV": {"r²SCAN+rVV10": 0.46, "rev-vdW-DF2": 0.58, "optB88-vdW": 0.65, "spread": "0.19 eV (41%)"}, "reaction_energy_with_the_by_product_in_the_gas_eV": {"r²SCAN+rVV10": 1.57, "rev-vdW-DF2": 1.49, "optB88-vdW": 1.74, "spread": "0.25 eV (16%)"}, "vibrations": "calculated", "log10_rate_per_molecule_per_second": {"r²SCAN+rVV10": [-9.5, -5.2, -2.9], "rev-vdW-DF2": [-7.8, -4.5, -2.4], "optB88-vdW": [-10.8, -6.9, -4.3], "spread": [3.0, 2.4, 1.9]}, "notes_on_the_results": {"doubts": ["Another proposed path, which might be lower, came to nothing in DFT.", "A stretch of its way has no located saddle, and a higher one may lie there.", "Its saddle is very loose, or another motion's.", "This is of H₂'s binding. No bound state of the whole molecule was found.", "The layer is crowded, in that its weakest molecule gains 1.0 eV less than a lone one in r²SCAN+rVV10. Any one molecule's loss can relieve that, so a fast loss may only thin the layer."]}}}, "ZrO₂": {"form": "a layer of C₄H₉S from BuSH, held by S–Zr bonds, in place of some of the face's OH (BuSH + OH* → C₄H₉S* + H₂O)", "height_Å": 4.5, "bonds_to_the_face": {"S–Zr": {"for_each_molecule": 1.8, "mean_Å": 2.69}}, "share_of_the_face_hidden_from_above": 0.85, "widest_opening_from_above_Å": 2.2, "widest_opening_with_one_missing_Å": 3.6, "face's_protons_left_in_the_cell": {"O–H": 2}, "energy_of_adding_the_first_eV": {"r²SCAN+rVV10": -0.37, "rev-vdW-DF2": -0.32, "optB88-vdW": -0.41, "HSE06-D3(BJ)": -0.7, "ωB97M-V": -0.4, "spread": "0.38 eV (103%)"}, "loss_by_heat": {"equation": "C₄H₉S* + H* → BuSH", "doubts": ["Some of these results are doubtful; see the notes after them."], "note": "In r²SCAN+rVV10 its top is crossed far faster than this, and the rate is set by the escape of what leaves.", "reaction_energy_with_the_by_product_adsorbed_eV": {"r²SCAN+rVV10": 0.92, "rev-vdW-DF2": 0.84, "optB88-vdW": 0.81, "HSE06-D3(BJ)": 1.05, "ωB97M-V": 1.01, "spread": "0.24 eV (26%)"}, "reaction_energy_with_the_by_product_in_the_gas_eV": {"r²SCAN+rVV10": 2.0, "rev-vdW-DF2": 1.76, "optB88-vdW": 1.96, "HSE06-D3(BJ)": 2.24, "ωB97M-V": 2.14, "spread": "0.48 eV (24%)"}, "vibrations": "calculated", "log10_rate_per_molecule_per_second": {"r²SCAN+rVV10": [-3.4, 0.8, 3.7], "rev-vdW-DF2": [-0.5, 3.1, 5.6], "optB88-vdW": [-2.9, 1.2], "HSE06-D3(BJ)": [-6.2, -1.4, 1.8], "ωB97M-V": [-5.0, -0.5, 2.5]}, "notes_on_the_results": {"doubts": ["The step C₄H₉S* + H* → BuSH uses up a cell's 2 remaining acidic H, so by itself it can take at most 2 of its 4 molecules, and only thins the layer.", "The layer is crowded, in that its weakest molecule gains 0.4 eV less than a lone one in r²SCAN+rVV10. Any one molecule's loss can relieve that, so a fast loss may only thin the layer."]}}, "loss_by_H₂": {"equation": "C₄H₉S* + H₂ → BuSH + H*", "doubts": ["Some of these results are doubtful; see the notes after them."], "note": "In r²SCAN+rVV10 its top is crossed far faster than this, and the rate is set by the escape of what leaves.", "reaction_energy_with_the_by_product_adsorbed_eV": {"r²SCAN+rVV10": 0.74, "rev-vdW-DF2": 0.76, "optB88-vdW": 0.73, "HSE06-D3(BJ)": 0.74, "ωB97M-V": 0.63, "spread": "0.13 eV (18%)"}, "reaction_energy_with_the_by_product_in_the_gas_eV": {"r²SCAN+rVV10": 1.93, "rev-vdW-DF2": 1.86, "optB88-vdW": 2.05, "HSE06-D3(BJ)": 2.06, "ωB97M-V": 1.92, "spread": "0.20 eV (10%)"}, "vibrations": "calculated", "log10_rate_per_molecule_per_second": {"r²SCAN+rVV10": [-13.3, -9.0, -6.2], "rev-vdW-DF2": [-12.5, -8.4, -5.6], "optB88-vdW": [-14.8, -10.2, -7.2], "HSE06-D3(BJ)": [-14.9, -10.3, -7.2], "ωB97M-V": [-13.2, -8.9, -6.1], "spread": [2.4, 1.9, 1.6]}, "notes_on_the_results": {"doubts": ["A stretch of its way has no located saddle, and a higher one may lie there.", "Bonds changed as its surface was relaxed, so that may differ from its description.", "The layer is crowded, in that its weakest molecule gains 0.4 eV less than a lone one in r²SCAN+rVV10. Any one molecule's loss can relieve that, so a fast loss may only thin the layer."]}}}}, "precursor_on_a_full_layer": {"Ru(0001)": {"note": "These take the layer as given, though r²SCAN+rVV10 doesn't show it to stay at 150 or 250 or 350 °C.", "whole_molecule": {"held_by": "no bond or hydrogen bond, going by distances", "shortest_distances_Å": {"its C to an inhibitor's H": 2.79}, "height_of_its_Ru_above_the_undisturbed_layer's_highest_heavy_atom_Å": 3.1, "bader_charge_of_the_bound_molecule_e": -0.01, "binding_energy_eV": {"r²SCAN+rVV10": -0.4, "rev-vdW-DF2": -0.31, "optB88-vdW": -0.5, "spread": "0.19 eV (48%)"}, "vibrations": "estimated", "desorption": {"log10_rate_constant_per_second": {"r²SCAN+rVV10": ["at once", "at once", "at once"], "rev-vdW-DF2": ["at once", "at once", "at once"], "optB88-vdW": [12.9, "at once", "at once"]}}}}, "ZrO₂": {"note": "These take the layer as given, though r²SCAN+rVV10 doesn't show it to stay at 250 or 350 °C.", "doubts": ["Some of these results are doubtful; see the notes after them."], "not_searched": ["The clean face's reaction Ru(tmm)(CO)₃ → RuC₇H₆O₃*, with new covalent bonds wasn't searched here."], "whole_molecule": {"held_by": "no bond or hydrogen bond, going by distances", "shortest_distances_Å": {"its O to the face's Zr": 2.81}, "height_of_its_Ru_above_the_undisturbed_layer's_highest_heavy_atom_Å": -1.8, "bader_charge_of_the_bound_molecule_e": -0.05, "binding_energy_eV": {"r²SCAN+rVV10": -0.83, "rev-vdW-DF2": -0.63, "optB88-vdW": -0.95, "HSE06-D3(BJ)": -0.9, "ωB97M-V": -1.01, "spread": "0.38 eV (46%)"}, "vibrations": "estimated", "desorption": {"log10_prefactor_per_second_at_250_C": 17.6, "log10_rate_constant_per_second": {"r²SCAN+rVV10": [9.0, 10.6, 11.7], "rev-vdW-DF2": [11.4, 12.6, "at once"], "optB88-vdW": [7.6, 9.5, 10.8], "HSE06-D3(BJ)": [8.2, 10.0, 11.2], "ωB97M-V": [6.8, 8.9, 10.3], "spread": [4.6, 3.7, null]}}}, "fastest_reaction_by_r²SCAN+rVV10_at_250_C": {"equation": "[C₄H₉S]* + Ru(tmm)(CO)₃ → [C₄H₉S]Ru(tmm)(CO)₂* + CO, where the inhibitor's group is in square brackets", "doubts": ["Some of these results are doubtful; see the notes after them."], "sort": "an attack at a lone pair of the inhibitor's S", "lengths_at_its_top_Å": {"Ru–C, parting": 2.49, "Ru–S, forming": 3.05}, "reaction_energy_with_the_by_product_in_the_gas_eV": {"r²SCAN+rVV10": 0.37, "rev-vdW-DF2": 0.51, "optB88-vdW": 0.22, "HSE06-D3(BJ)": 0.22, "ωB97M-V": 0.01, "spread": "0.50 eV (135%)"}, "desorption_barrier_of_the_by_product_eV": {"r²SCAN+rVV10": 0.18, "rev-vdW-DF2": 0.08, "optB88-vdW": 0.17, "HSE06-D3(BJ)": 0.11, "ωB97M-V": 0.18, "spread": "0.10 eV (56%)"}, "vibrations": "calculated and estimated", "log10_prefactor_per_second_at_250_C": 13.0, "notes_on_the_results": {"doubts": ["Its saddle wasn't followed down to the reactants and the products."]}}, "other_reactions": [{"equation": "O–H* + Ru(tmm)(CO)₃ → O–Ru(CO)₃(tmm·H)*", "doubts": ["Some of these results are doubtful; see the notes after them."], "notes_on_the_results": {"doubts": ["At 250 °C its product mostly falls back.", "Other bonds changed too, or an inhibitor was pushed up, and the energies include that."]}}, {"equation": "Ru(tmm)(CO)₃ → Ru(tmm)(CO)₂* + CO", "doubts": ["Some of these results are doubtful; see the notes after them."], "r²SCAN+rVV10": {"reaction_energy_with_the_by_product_in_the_gas_eV": 1.39}, "notes_on_the_results": {"doubts": ["Its saddle wasn't followed down to the reactants and the products.", "Other bonds changed too, or an inhibitor was pushed up, and the energies include that."]}}], "notes_on_the_results": {"doubts": ["Other bonds changed too, or an inhibitor was pushed up, and the energies include that."]}}}, "precursor_on_a_layer_with_one_molecule_missing": {"Ru(0001)": {"note": "These take the layer as given, though r²SCAN+rVV10 doesn't show it to stay at 150 or 250 or 350 °C.", "not_searched": ["The products of scission of its Ru–CO bond didn't keep their bonds as DFT relaxed them."], "whole_molecule": {"held_by": "no bond or hydrogen bond, going by distances", "shortest_distances_Å": {"its H to an inhibitor's H": 2.17}, "height_of_its_Ru_above_the_undisturbed_layer's_highest_heavy_atom_Å": 2.1, "bader_charge_of_the_bound_molecule_e": -0.01, "binding_energy_eV": {"r²SCAN+rVV10": -0.52, "rev-vdW-DF2": -0.46, "optB88-vdW": -0.69, "spread": "0.23 eV (44%)"}, "vibrations": "estimated", "desorption": {"log10_rate_constant_per_second": {"r²SCAN+rVV10": [12.7, "at once", "at once"], "rev-vdW-DF2": ["at once", "at once", "at once"], "optB88-vdW": [10.6, 12.0, 12.8]}}}, "fastest_reaction_by_r²SCAN+rVV10_at_250_C": {"equation": "Ru(tmm)(CO)₃ → C₇H₅O₃Ru* + H*, by C–H scission", "doubts": ["Some of these results are doubtful; see the notes after them."], "sort": "scission of one of its C–H bonds", "lengths_at_its_top_Å": {"C–H, parting": 1.51}, "reaction_energy_eV": {"r²SCAN+rVV10": -0.26, "rev-vdW-DF2": 0.15, "optB88-vdW": -0.02, "spread": "0.41 eV (158%)"}, "vibrations": "estimated", "log10_prefactor_per_second_at_250_C": 11.2, "notes_on_the_results": {"doubts": ["By r²SCAN+rVV10 at 250 °C its H could return within a second, so its rate holds only if that H is carried off.", "Its saddle wasn't followed down to the reactants and the products."]}}, "other_reactions": [{"doubts": ["Some of these results are doubtful; see the notes after them."], "r²SCAN+rVV10": {"reaction_energy_with_the_by_product_in_the_gas_eV": 0.19}, "notes_on_the_results": {"doubts": ["Its top is a constrained structure, and no saddle.", "Its top is a structure with its bonds held at the far end of the learned potential's path, which was still rising there.", "The path was still rising at its top, so the true one may be higher, unless that rise was only the springs' strain.", "In the learned potential its products didn't keep the equation's bonds while they lay together on the surface, so only their energy apart is given.", "Other bonds changed too, or an inhibitor was pushed up, and the energies include that."]}}]}, "ZrO₂": {"note": "These take the layer as given, though r²SCAN+rVV10 doesn't show it to stay at 250 or 350 °C.", "not_searched": ["The clean face's reaction Ru(tmm)(CO)₃ → RuC₇H₆O₃*, with new covalent bonds wasn't searched here."], "whole_molecule": {"held_by": "bonding of its O to the face's Zr", "shortest_distances_Å": {"its O to the face's Zr": 2.49}, "height_of_its_Ru_above_the_undisturbed_layer's_highest_heavy_atom_Å": -0.5, "bader_charge_of_the_bound_molecule_e": -0.02, "binding_energy_eV": {"r²SCAN+rVV10": -0.96, "rev-vdW-DF2": -0.82, "optB88-vdW": -1.14, "HSE06-D3(BJ)": -1.04, "ωB97M-V": -1.06, "spread": "0.32 eV (33%)"}, "vibrations": "estimated", "desorption": {"log10_prefactor_per_second_at_250_C": 16.8, "log10_rate_constant_per_second": {"r²SCAN+rVV10": [6.5, 8.5, 9.8], "rev-vdW-DF2": [8.2, 9.9, 11.0], "optB88-vdW": [4.5, 6.8, 8.4], "HSE06-D3(BJ)": [5.6, 7.7, 9.2], "ωB97M-V": [5.4, 7.6, 9.1], "spread": [3.7, 3.1, 2.6]}}}, "fastest_reaction_by_r²SCAN+rVV10_at_250_C": {"equation": "[C₄H₉S]* + Ru(tmm)(CO)₃ → [C₄H₉S]Ru(tmm)(CO)₂* + CO, where the inhibitor's group is in square brackets", "doubts": ["Some of these results are doubtful; see the notes after them."], "sort": "an attack at a lone pair of the inhibitor's S", "lengths_at_its_top_Å": {"Ru–C, parting": 2.51, "Ru–S, forming": 3.13}, "reaction_energy_with_the_by_product_in_the_gas_eV": {"r²SCAN+rVV10": -0.03, "rev-vdW-DF2": 0.17, "optB88-vdW": -0.15, "HSE06-D3(BJ)": -0.11, "ωB97M-V": -0.27, "spread": "0.44 eV"}, "desorption_barrier_of_the_by_product_eV": {"r²SCAN+rVV10": 0.13, "rev-vdW-DF2": 0.12, "optB88-vdW": 0.18, "HSE06-D3(BJ)": 0.15, "ωB97M-V": 0.14, "spread": "0.06 eV (46%)"}, "vibrations": "calculated and estimated", "log10_prefactor_per_second_at_250_C": 11.9, "notes_on_the_results": {"doubts": ["Its saddle wasn't followed down to the reactants and the products."]}}, "other_reactions": [{"equation": "O–H* + Ru(tmm)(CO)₃ → O–Ru(CO)₃(tmm·H)*", "doubts": ["Some of these results are doubtful; see the notes after them."], "notes_on_the_results": {"doubts": ["At 250 °C its product mostly falls back.", "Its saddle wasn't followed down to the reactants and the products.", "Other bonds changed too, or an inhibitor was pushed up, and the energies include that."]}}]}}, "comparison": {"about": "These are calculated steps on ideal slabs, and no forecast of whether or where a film grows, even where the methods agree. A rule that we built on such steps called 22 of 50 published cases of selective deposition rightly (44%), where always saying “no selectivity” gets 25. What follows comes from the same states as the rates above. The precursor's uptake is how often an empty site gains it for at least a second. Where the bound molecule stays that long, every collision is assumed to count, less any that a calculated saddle before that state turns back. Otherwise it's the collisions times the chance of its likeliest reaction that leaves its central atom there. It has a range where a product can fall back or carry that atom off, or where the whole molecule, if it ignored its neighbours, would fill most sites but leaves within a second, as the further step that uses that state up takes a second or no time. Where r²SCAN+rVV10 has a by-product leave within that second, its calculated exit is the further step, and gives no range. By our own criterion the inhibitor stays where a lone molecule takes the layer's form within 100 s at 100 Pa, and then can't return to the gas within a second. A form that loses an H to a metal, or an acidic one to a bare metallic nitride's N or a metal's adsorbed O (whose hop to the metal is assumed), stays instead unless it's over 0.2 eV uphill in free energy, with that H adsorbed or gone as H₂ at 0.1 Pa, and always where we lack the H's energy. The layer is then taken to be complete, unless heat removes one of its molecules, or takes one over the top of a scission on a metal (other than a β hydrogen's), within a second, which may only thin it, and the precursor then has no rate. Nor has it where a form that wouldn't last crosses such a top, or loses one of two fragments other than H, sooner than it returns to the gas. Otherwise, where no form stays the surface is taken to be clean, though a few molecules may still break there, and where only another form does, whose layer wasn't calculated, the precursor has no rate. A layer is full by our own cut-off on what a further molecule gains, and a missing molecule's site is as it was before the inhibitor came. Further bonds, cross-links and reactions of a molecule's leftover ligands are left out, and only a few sorts of loss were searched. A form that has given off a by-product is assumed not to return, though on a hydroxylated oxide it might, by taking a neighbouring OH's proton.", "the_inhibitor's_fate": {"Ru(0001)": {"r²SCAN+rVV10": ["thins or decomposes", "thins or decomposes", "thins or decomposes"], "rev-vdW-DF2": ["thins or decomposes", "thins or decomposes", "thins or decomposes"], "optB88-vdW": ["thins or decomposes", "thins or decomposes", "thins or decomposes"]}, "ZrO₂": {"r²SCAN+rVV10": ["stays", "is thinned by heat", "is thinned by heat"], "rev-vdW-DF2": ["stays", "is thinned by heat", "is thinned by heat"], "optB88-vdW": ["stays", "is thinned by heat", "is thinned by heat"], "HSE06-D3(BJ)": ["stays", "stays", "is thinned by heat"], "ωB97M-V": ["stays", "stays", "is thinned by heat"]}}, "log10_of_the_precursor's_uptake_on_Ru(0001)_over_that_on_ZrO₂": {"without the inhibitor": {"r²SCAN+rVV10": ["5.7 to 10.3", "5.6 to 11.6", "5.5 to 11.1"], "rev-vdW-DF2": ["7.9 to 12.4", "7.3 to 13.4", "6.9 to 12.9"], "optB88-vdW": ["5.9 to 9.1", "5.7 to 10.7", "5.6 to 10.6"], "spread": [3.3, 2.7, 2.3]}}, "at_250_C": {"the inhibitor": "By r²SCAN+rVV10, on Ru(0001) the inhibitor thins or decomposes, and on ZrO₂ it is thinned by heat. On Ru(0001) heat breaks up a better-held molecule of the layer in very roughly 10^-6 s (C₄H₉S* → C₄H₉* + S*, +0.2 eV), though its fragments may rejoin. What that leaves can differ from the calculated gap. On ZrO₂ heat removes a better-held molecule of the layer in about 10^-1 s (C₄H₉S* + H* → BuSH, +2.0 eV), but that uses up the acidic H, and so only thins it. What that leaves can differ from the calculated gap. By HSE06-D3(BJ) and ωB97M-V, on ZrO₂ it stays.", "without the inhibitor": "By r²SCAN+rVV10, on Ru(0001) the precursor binds by 4.2 eV and stays, and is assumed to be taken up at every collision, which is an upper limit, as any barrier on its way in is left out. On Ru(0001) its bound state already has a bond far longer than in the gas, and so is partly reacted. On ZrO₂ the precursor is taken up by reacting (O–H* + Ru(tmm)(CO)₃ → O–Ru(CO)₃(tmm·H)*), at about 10^-7 s⁻¹, or at about 10^-1 s⁻¹ if the product of another path (Ru(tmm)(CO)₃ → RuC₇H₆O₃*, with new covalent bonds), which can fall back, is used up at once. On ZrO₂ that reaction may have an easier way than the one that is given, so the rate may be too low. Its calculated uptake is at least tenfold faster on Ru(0001) by all 3 methods."}}, "run_times": {"about": "Measured hours of all the calculations that this pair draws on, most of which other records share. A card is a GPU.", "programs": ["dft", "dft", "PET-MAD-S 1.6.0", "dft-python", "simple-dftd3 1.7"], "r²SCAN+rVV10": {"core_hours": 2419.74}, "rev-vdW-DF2": {"core_hours": 332.48}, "optB88-vdW": {"core_hours": 321.88}, "HSE06-D3(BJ)": {"core_hours": 41.41, "card_hours": 0.31}, "ωB97M-V": {"core_hours": 350.69, "card_hours": 0.58}, "searches, and other runs": {"core_hours": 1221.18, "card_hours": 0.42}}}